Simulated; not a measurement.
{"material": "amorphous SiO₂/largely crystalline HfO₂ with an oxide layer of 50% Tm and 50% Y", "family": "dipole layers between amorphous silica and largely crystalline hafnia", "design": {"dopant": "Y", "codopant": "Tm", "share": 50}, "added_cations_1e14_per_cm2": {"Tm": 3.63, "Y": 3.63}, "method": "Learned potentials made this structure. NEP89 quenched the two films, and PET-MAD relaxed them, and then, with every mass set to 25 u, melted the middle of the stack at 5000 K, held it at 3200 K for 4.5 ps, cooled it to 1400 K in 9 ps and then to 100 K, and relaxed it. r²SCAN in our DFT code at 500 eV (PAW, Γ point, dipole correction) then relaxed it for up to 12 steps, towards 0.12 eV/Å. Atoms tagged 0 stayed where the potentials put them, and those tagged 2 moved as one body. The undoped stacks' and crystalline oxides' values were calculated beforehand in our DFT code, with the same PAW files. A threshold shift is the vacuum step of a blank, which is the same stack with a layer of HfO₂, less this stack's. The learned potential is poor for open 4f shells, so it melted Lu in place of Tm, and only the DFT relaxation tells the two apart. There Tm is trivalent, with its 4f electrons held in the core, so their levels are left out of the gap.", "check_against_measurements": "This method missed its check: for six elements, differences between mean shifts were 0.32 V off, where 0.25 was allowed and predicting no change gives 0.44. That supports a large change's direction, and not its size. The other quantities are unchecked. No measured shift was compared for Tm. Measured with Y alone, in other stacks: −0.14 V for 0.1 nm of its oxide, and −0.22 V for 0.7 nm (Zheng et al., IEEE Transactions on Electron Devices, 2022).", "limits": "There is no silicon channel, gate metal or fixed charge, and the layer was put at the interface by hand. The potentials have no explicit long-range electrostatics. PET-MAD's energies favour large dipoles more than r²SCAN's do, so it probably exaggerates differences between layers. The slab's free faces can set its gap. The melt's height is fixed by an assumed volume for each oxide, which the added thickness mostly repeats.", "note": "This is one small glass. Its step scatters from glass to glass by 0.6 to 1.2 V, depending on the layer, so only the mean of many is a prediction. A state's shares are as our DFT code divides it among the atoms, and another division would give other shares.", "caution": "Some of these results are doubtful; see the notes after them.", "zero_of_the_shifts": "The blank only adds HfO₂ to HfO₂, which should shift nothing, yet its vacuum step lies 0.26 ± 0.05 V from that of the stack with no layer, for an unknown cause. So the zero of these shifts is unsure by about that much, and those from the blank were mostly more negative than the measured ones.", "threshold_shift_of_all_cells_V": {"mean": -0.305, "standard_error": 0.077, "cells": 127, "mean_from_the_stack_with_no_layer": -0.043}, "r2SCAN": {"vacuum_step_hafnia_less_silica_eV": -2.571, "slab_gap_eV": 3.444, "highest_filled_state_shares": {"O": 0.96, "Si": 0.03, "Hf": 0.0, "Y": 0.0, "Tm": 0.01}, "lowest_empty_state_shares": {"O": 0.39, "Si": 0.0, "Hf": 0.61, "Y": 0.0, "Tm": 0.0}, "threshold_shift_V": 0.952, "largest_force_left_eV_per_angstrom": 0.107, "dopants": {"Tm": {"effective_coordination_number": 4.68, "oxygen_bond_angstrom": 2.187, "share_of_its_oxygens_on_Si": 0.65, "share_of_its_oxygens_on_Hf": 0.35}, "Y": {"effective_coordination_number": 5.57, "oxygen_bond_angstrom": 2.276, "share_of_its_oxygens_on_Si": 0.43, "share_of_its_oxygens_on_Hf": 0.57}}, "Si_O_Si_bridges": 38, "oxygens_on_one_Si": 21, "O_O_bonds": 0}, "structure_from_the_learned_potentials": {"cell_angstrom": [10.5, 10.5, 30.0], "elements": "O O O O O O Si Si O Si Si O Si Si O O O Si O O O O O Si O Si O O O O O O Si O O Si Si Si O Si O O O O Si O O O Si O O Si Si Si O Si O O O Si O Si O O O Si O O O Si O O O Hf O Hf O O Hf O O O O O Hf Hf O O O O O O Hf O Hf O O O O Hf O O O O O O Hf Hf Hf Hf O O Hf O O O Hf Hf O O O Hf O O O Hf Hf Hf O Hf O O O Hf Hf O O Hf O O O O O Hf O O O O O O O O Y O Tm O Y Tm Y O Y Tm Tm O", "tags": "01001011010111000000111110000110010111011001010100001110001000111111111121122112221212221211211211112221111212112222212221212222212112111211211111111111111111111111", "positions_angstrom": [[6.141, 8.973, 7.734], [9.047, 7.319, 11.82], [9.391, 1.949, 9.494], [10.166, 5.298, 6.688], [0.836, 7.684, 10.293], [6.963, 2.756, 8.847], [8.324, 3.2, 9.649], [0.007, 9.394, 19.534], [1.742, 6.793, 5.916], [4.56, 8.822, 10.938], [8.683, 5.002, 7.294], [9.16, 9.86, 15.835], [8.495, 3.285, 14.451], [2.578, 7.901, 13.129], [5.403, 3.307, 6.889], [3.148, 7.397, 8.093], [1.824, 9.548, 8.417], [3.17, 6.574, 6.688], [3.683, 3.306, 8.867], [4.172, 9.455, 9.483], [5.687, 9.578, 11.804], [7.127, 3.998, 13.985], [0.951, 7.691, 12.894], [3.297, 3.584, 10.397], [5.121, 7.378, 10.523], [0.199, 6.823, 6.438], [8.494, 9.266, 7.01], [4.538, 7.1, 5.96], [6.724, 8.22, 5.439], [1.686, 3.583, 10.484], [10.462, 2.677, 12.061], [7.877, 6.436, 7.073], [0.592, 8.653, 9.004], [3.662, 5.158, 10.722], [10.077, 9.801, 9.488], [9.032, 0.425, 9.94], [0.097, 7.083, 11.602], [6.041, 10.227, 13.272], [7.638, 0.006, 9.248], [7.786, 9.006, 15.498], [2.565, 8.613, 14.611], [3.407, 5.007, 6.94], [8.854, 4.558, 8.868], [3.268, 6.451, 13.114], [5.357, 8.448, 6.377], [4.798, 6.959, 15.847], [4.016, 9.436, 6.719], [8.824, 1.834, 13.793], [8.147, 7.855, 6.228], [7.968, 3.675, 6.609], [6.979, 1.038, 6.901], [7.304, 10.127, 7.722], [0.883, 3.945, 11.811], [5.111, 5.793, 10.356], [8.87, 0.513, 11.531], [4.506, 4.257, 7.855], [0.11, 7.644, 7.84], [5.345, 5.358, 8.769], [7.291, 9.416, 14.007], [3.329, 9.028, 8.168], [9.567, 7.525, 5.46], [6.842, 2.643, 7.237], [9.556, 4.49, 14.024], [0.39, 0.268, 13.087], [3.236, 8.728, 11.91], [9.786, 1.308, 12.603], [6.165, 5.229, 11.434], [0.587, 2.923, 17.467], [7.987, 3.487, 11.186], [3.047, 5.005, 13.797], [0.118, 5.389, 11.598], [4.06, 2.624, 11.386], [10.363, 3.532, 24.559], [0.029, 4.205, 18.924], [6.842, 4.776, 16.892], [10.361, 10.222, 23.034], [5.111, 9.104, 22.747], [6.803, 5.272, 20.862], [5.117, 6.617, 20.405], [5.11, 6.382, 22.547], [5.112, 3.852, 22.737], [6.859, 3.533, 24.557], [3.275, 9.82, 17.249], [8.611, 9.108, 22.741], [5.357, 1.258, 20.501], [6.861, 4.971, 23.028], [10.364, 6.338, 24.499], [10.359, 1.089, 24.511], [5.247, 0.016, 18.948], [1.61, 9.102, 22.742], [10.41, 5.376, 20.85], [3.406, 5.209, 20.899], [1.61, 7.63, 24.131], [4.838, 2.833, 19.497], [3.454, 4.24, 18.993], [8.612, 3.857, 22.745], [4.837, 9.908, 14.328], [3.359, 7.756, 20.626], [7.019, 2.414, 20.763], [6.856, 9.078, 18.939], [5.119, 1.131, 22.55], [8.611, 6.385, 22.545], [3.358, 8.778, 24.561], [7.008, 10.384, 20.752], [2.259, 2.665, 19.4], [10.061, 7.905, 20.31], [4.427, 8.824, 15.865], [1.611, 2.383, 24.136], [8.481, 6.534, 20.395], [5.11, 7.632, 24.134], [9.014, 9.934, 18.9], [0.916, 0.346, 18.796], [10.363, 4.969, 23.028], [3.362, 6.336, 24.503], [1.616, 6.38, 22.545], [10.359, 8.78, 24.558], [3.361, 10.217, 23.033], [8.318, 6.073, 16.971], [6.86, 6.339, 24.502], [6.861, 8.781, 24.56], [8.612, 1.137, 22.55], [1.377, 1.381, 20.51], [1.613, 3.85, 22.741], [2.526, 5.186, 15.32], [3.362, 3.53, 24.558], [3.362, 4.968, 23.028], [8.61, 7.635, 24.13], [5.113, 2.385, 24.132], [3.364, 1.088, 24.502], [8.586, 1.26, 20.322], [1.607, 1.13, 22.553], [5.058, 8.044, 18.782], [10.198, 5.422, 17.061], [6.861, 10.223, 23.035], [3.512, 9.272, 19.203], [8.278, 2.065, 18.531], [5.052, 5.415, 18.776], [8.612, 2.384, 24.136], [3.296, 0.214, 20.745], [10.393, 10.382, 20.935], [6.866, 1.09, 24.51], [6.603, 9.261, 16.665], [8.003, 7.393, 18.432], [1.514, 6.78, 20.448], [1.469, 8.553, 19.213], [4.458, 4.233, 13.912], [1.825, 4.129, 13.142], [3.624, 3.458, 17.114], [8.208, 7.422, 15.517], [8.904, 2.993, 15.981], [1.001, 0.887, 15.865], [6.845, 7.814, 20.59], [2.41, 1.521, 17.3], [8.672, 5.001, 19.008], [0.595, 9.689, 14.731], [1.682, 5.433, 18.922], [6.792, 3.826, 19.009], [5.781, 3.137, 12.424], [0.597, 4.185, 15.564], [6.234, 1.28, 13.132], [8.196, 5.388, 12.304], [9.575, 1.242, 16.976], [4.892, 4.896, 15.957], [10.247, 2.58, 20.364]]}, "structure_after_r2SCAN": {"cell_angstrom": [10.5, 10.5, 30.0], "elements": "O O O O O O Si Si O Si Si O Si Si O O O Si O O O O O Si O Si O O O O O O Si O O Si Si Si O Si O O O O Si O O O Si O O Si Si Si O Si O O O Si O Si O O O Si O O O Si O O O Hf O Hf O O Hf O O O O O Hf Hf O O O O O O Hf O Hf O O O O Hf O O O O O O Hf Hf Hf Hf O O Hf O O O Hf Hf O O O Hf O O O Hf Hf Hf O Hf O O O Hf Hf O O Hf O O O O O Hf O O O O O O O O Y O Tm O Y Tm Y O Y Tm Tm O", "tags": "01001011010111000000111110000110010111011001010100001110001000111111111121122112221212221211211211112221111212112222212221212222212112111211211111111111111111111111", "positions_angstrom": [[6.141, 8.973, 7.734], [9.075, 7.292, 11.851], [9.391, 1.949, 9.494], [10.166, 5.298, 6.688], [0.845, 7.684, 10.294], [6.963, 2.756, 8.847], [8.326, 3.197, 9.641], [0.182, 9.282, 19.48], [1.742, 6.793, 5.916], [4.583, 8.806, 10.918], [8.683, 5.002, 7.294], [9.251, 9.754, 15.754], [8.5, 3.269, 14.494], [2.636, 7.826, 13.093], [5.403, 3.307, 6.889], [3.148, 7.397, 8.093], [1.824, 9.548, 8.417], [3.17, 6.574, 6.688], [3.683, 3.306, 8.867], [4.172, 9.455, 9.483], [5.74, 9.522, 11.785], [7.094, 3.929, 14.045], [0.995, 7.676, 12.886], [3.32, 3.526, 10.401], [5.097, 7.35, 10.508], [0.199, 6.823, 6.438], [8.494, 9.266, 7.01], [4.538, 7.1, 5.96], [6.724, 8.22, 5.439], [1.709, 3.508, 10.503], [10.414, 2.698, 12.064], [7.877, 6.436, 7.073], [0.592, 8.653, 9.004], [3.684, 5.095, 10.739], [10.077, 9.801, 9.488], [9.032, 0.423, 9.936], [0.12, 7.067, 11.597], [6.119, 10.143, 13.254], [7.638, 0.006, 9.248], [7.89, 8.873, 15.442], [2.661, 8.493, 14.593], [3.407, 5.007, 6.94], [8.854, 4.558, 8.868], [3.282, 6.366, 13.048], [5.357, 8.448, 6.377], [4.95, 6.827, 15.696], [4.016, 9.436, 6.719], [8.867, 1.819, 13.835], [8.147, 7.855, 6.228], [7.968, 3.675, 6.609], [6.979, 1.038, 6.901], [7.304, 10.127, 7.722], [0.888, 3.92, 11.796], [5.114, 5.766, 10.358], [8.854, 0.518, 11.532], [4.506, 4.257, 7.855], [0.11, 7.644, 7.84], [5.345, 5.358, 8.769], [7.367, 9.3, 13.963], [3.329, 9.028, 8.168], [9.567, 7.525, 5.46], [6.842, 2.643, 7.237], [9.534, 4.493, 14.06], [0.416, 0.284, 13.052], [3.275, 8.705, 11.912], [9.782, 1.305, 12.598], [6.187, 5.225, 11.433], [0.696, 2.801, 17.36], [7.982, 3.467, 11.187], [3.088, 4.929, 13.753], [0.162, 5.381, 11.591], [4.102, 2.545, 11.355], [10.537, 3.432, 24.49], [0.269, 4.11, 18.839], [6.993, 4.704, 16.86], [10.536, 10.122, 22.965], [5.286, 9.004, 22.677], [6.981, 5.154, 20.796], [5.294, 6.506, 20.333], [5.285, 6.282, 22.478], [5.286, 3.752, 22.668], [7.034, 3.433, 24.487], [3.414, 9.708, 17.217], [8.786, 9.007, 22.672], [5.523, 1.147, 20.431], [7.036, 4.871, 22.958], [10.538, 6.238, 24.43], [10.534, 0.989, 24.442], [5.434, -0.109, 18.892], [1.785, 9.002, 22.673], [10.61, 5.259, 20.784], [3.579, 5.108, 20.834], [1.785, 7.53, 24.062], [4.951, 2.713, 19.449], [3.629, 4.155, 18.892], [8.787, 3.757, 22.676], [4.934, 9.816, 14.328], [3.539, 7.668, 20.583], [7.176, 2.307, 20.707], [7.034, 8.946, 18.855], [5.293, 1.031, 22.481], [8.786, 6.284, 22.475], [3.533, 8.678, 24.492], [7.17, 10.264, 20.71], [2.288, 2.697, 19.345], [10.249, 7.778, 20.254], [4.495, 8.672, 15.797], [1.786, 2.283, 24.066], [8.662, 6.387, 20.305], [5.285, 7.531, 24.064], [9.2, 9.781, 18.832], [1.082, 0.269, 18.743], [10.538, 4.869, 22.958], [3.536, 6.236, 24.434], [1.79, 6.279, 22.476], [10.534, 8.679, 24.489], [3.536, 10.116, 22.964], [8.508, 5.936, 16.902], [7.035, 6.239, 24.433], [7.036, 8.68, 24.49], [8.787, 1.037, 22.481], [1.52, 1.306, 20.431], [1.788, 3.75, 22.672], [2.631, 5.093, 15.293], [3.537, 3.43, 24.489], [3.537, 4.868, 22.959], [8.785, 7.534, 24.06], [5.287, 2.285, 24.063], [3.538, 0.988, 24.433], [8.726, 1.137, 20.248], [1.782, 1.03, 22.484], [5.226, 7.923, 18.727], [10.409, 5.333, 17.015], [7.036, 10.122, 22.966], [3.702, 9.177, 19.146], [8.294, 1.822, 18.444], [5.236, 5.309, 18.716], [8.786, 2.284, 24.067], [3.463, 0.153, 20.663], [10.569, 10.271, 20.874], [7.04, 0.99, 24.441], [6.741, 9.112, 16.628], [8.19, 7.24, 18.372], [1.699, 6.686, 20.383], [1.647, 8.467, 19.162], [4.477, 4.127, 13.789], [1.814, 4.077, 13.147], [3.784, 3.346, 17.043], [8.343, 7.296, 15.453], [8.956, 2.97, 16.009], [1.103, 0.752, 15.808], [7.036, 7.689, 20.514], [2.525, 1.409, 17.204], [8.865, 4.827, 18.939], [0.66, 9.583, 14.624], [1.886, 5.396, 18.833], [6.95, 3.696, 18.926], [5.862, 3.052, 12.345], [0.699, 4.087, 15.47], [6.303, 1.202, 13.149], [8.196, 5.391, 12.313], [9.659, 1.15, 16.878], [5.089, 4.746, 15.808], [10.352, 2.454, 20.262]]}, "notes_on_the_results": {"known_limit": "Where our DFT code holds a lanthanide's 4f shell in the core, it uses pslibrary's PAW files with an added f projector. That projector was set by agreement with VASP, so a repeat in VASP isn't wholly independent. "}, "run_times": ["melt and quench of 2 cells with the learned potential PET-MAD, 64 runs (164 atoms): 2,358 to 5,002 s each on 4 vCPUs (AMD EPYC, Intel Xeon).", "r²SCAN relaxation in our DFT code, 128 runs (164 atoms): 153 to 1,364 s each on 16 vCPUs (AMD EPYC, Intel Xeon).", "HSE06 single point in our DFT code, 4 runs (164 atoms): 832 to 1,126 s each on 16 vCPUs (AMD EPYC, Intel Xeon)."]}